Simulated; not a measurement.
{"kind": "a ferroelectric domain wall's energy and its barrier to moving", "material": "ZrO₂", "phase": "the polar orthorhombic phase (Pca2₁), with its long axis a, its polar and spacer layers of oxygen stacked along b, and its polar axis c. Its non-polar parent is taken as the cubic fluorite", "condition": "a bulk crystal strained across its polar axis, by 0% along a and −1.5% along b, with c relaxed, as in a film", "wall": "180° wall on (010), with the tetragonal pattern kept and the polar layers in register", "domains": "B is A under the operation (−a,b,−c) about a cation's site of the cubic fluorite. The tetragonal pattern is the oxygen columns' alternating shift along a.", "route": "As the wall moves, each oxygen stays within its own tetrahedron of cations.", "method": "Plane-wave PAW DFT at 0 K, with no applied field and no zero-point energy, in our DFT code, whose builds are named with the runs below. The main method is r²SCAN+rVV10, on whose forces the structures were relaxed. The periodic cell has 132 sites and two walls, and is 55 Å long. Its first two vectors are the single domain's, and its third was free, under that domain's own stress, so that the energies are enthalpies. The two domains were joined at a plane and relaxed, from 1 start. The learned potential PET-MAD then relaxed 15 shaken or shifted copies of one wall, and DFT tried 1 of the other forms that it found. The step is a climbing elastic band of 7 images, on which one wall moves by 4.98 Å to its next like place, everywhere at once. PET-MAD relaxed 6 starting paths, and DFT 2 of them, with steps that the potential proposed. For those starts and steps, a rough term for long-range electric fields was added to the potential. All that was done again in r²SCAN and PBEsol, each from its own relaxed crystal. The values in LDA and HSE06 are single points on the main method's structures, stretched to each one's own lattice, which tend to agree better than separate relaxations would. At this wall the LDA can favour the form halfway through a step, where it usually has no point. So its barriers, which count from a band's ends, can lie far under its highest climbs, as they did by 21 to 69% in three alloys that are rich in Zr. Our DFT code's energies are on a 4×4×1 k-mesh through Γ, where the relaxations had it shifted, at a cutoff of 540 eV (510 in HSE06). Its search for lower electronic states was on for each of those points, which were closed shells, without spin. A real wall moves far more easily, by small nuclei and with the help of heat.", "numerical_checks": "In a few early wurtzites and PbTiO₃, VASP's wall energies and barriers on the same structures lay within 3% of these. In 19 walls a search three times as wide changed no energy by over 0.1%, and lowered no barrier by over 3.4 mJ/m² (7%). In short cells of 17 wurtzites and PbTiO₃ the RPA's wall energies lay 3 to 14% over r²SCAN's, and its barriers within 9%. In AgI, CuI and CuBr its energies were 25 to 290% higher, and its barriers up to 41%. In nine fluorites its energies lay within 3%, but for the Pbca wall's, which were about 10 mJ/m² (35 to 71%) lower, and its barriers were up to 54% higher. In longer cells GaN's values moved by under 1%, and the energy and barrier of PbTiO₃'s 90° wall by 1.5 and 11%.", "series": ["The 180° wall on (010), with the tetragonal pattern kept and the polar layers in register, moving so that each oxygen stays within its own tetrahedron of cations, in bulk ZrO₂ that is strained across its polar axis, changing the strain along b"], "lab_check": "No measured wall energy, barrier or binding energy was found for HfO₂ or ZrO₂, so these values are unchecked. Of the first twelve 180° walls calculated in Hf₀.₅Zr₀.₅O₂, the main method's lowest is the one that is locally Pbca, which is the one that has been imaged (PMC8814215). That is a weak test, since earlier calculations agree. A preprint's line scans find more La at two of HfO₂'s walls than in the domains (arXiv:2603.15041), and our mark, set beforehand, was that La paired with a vacancy binds by over 0.05 eV at more than half of the walls. It does so at four of the six that were calculated, one of them by only 0.07 eV, and the other two give no binding, since the vacancy hops. That too is weak, as it tests only a sign, and our rule for telling a hop was settled after those runs.", "wall_energy_mJ_per_m2": {"r²SCAN+rVV10": 354.7, "r²SCAN": 339.8, "PBEsol": 338.4, "LDA": 346.7, "HSE06": 328.6}, "energy_of_the_higher_form_that_the_plain_join_relaxed_to_mJ_per_m2": {"r²SCAN+rVV10": 371.5, "LDA": 398.8, "HSE06": 330.1}, "barrier_to_one_step_mJ_per_m2": {"r²SCAN+rVV10": 26.7, "r²SCAN": 12.3, "PBEsol": 28.6, "LDA": 51.3, "HSE06": 14.7}, "agreement": "The methods agree on the sign of the wall's energy, and span 7% of the largest value. The methods agree on the sign of the barrier, and span 76% of the largest value.", "frame": "The wall lies in the xy plane, with the domain A above it and B below, and a step moves it upwards, so that B grows. From the non-polar parent, A's cations are shifted against its anions towards +x, and B's towards −x, and at a 90° wall both towards +z as well. A row is a line of atoms along x.", "in_r²SCAN+rVV10": {"single_domain": {"lattice_Å": {"a": 5.271, "b": 4.984, "c": 5.109}, "tensile_stress_GPa": {"a": -1.7, "b": -5.1, "c": 0.0}, "change_of_polarisation_as_the_wall_passes_by_Berry_phases_µC_per_cm2": 113.4}, "expansion_across_the_wall_pm": 12, "offset_of_A's_cation_lattice_from_B's_along_x_and_y_pm": [-4, 0], "rows_across_the_wall": {"columns": "element, height above the wall (Å), shift along x (Å) from the middle of its four cations in the cubic parent", "rows": ["O -7.5 0.008", "O -7.5 0.008", "O -5.0 0.452", "O -5.0 0.511", "O -2.5 0.069", "O -2.5 -0.012", "O 0.0 0.000", "O 0.0 0.001", "O 2.5 -0.068", "O 2.5 0.011", "O 5.0 -0.453", "O 5.0 -0.512", "O 7.5 -0.007", "O 7.5 -0.008"]}, "bonds_and_charges": {"about": "An ion's neighbours are the counter-ions within 1.27 times the mean of its three shortest bonds.", "in_a_domain": {"O": {"least_and_most_Bader_charge": [-1.35, -1.34]}, "Zr": {"ions_by_number_of_neighbours": {"7": 4}, "shortest_mean_longest_bond_Å": [2.024, 2.154, 2.238], "least_and_most_Bader_charge": [2.69, 2.69]}}, "within_2.9_Å_of_the_wall": {"O": {"least_and_most_Bader_charge": [-1.36, -1.34]}, "Zr": {"ions_by_number_of_neighbours": {"8": 4}, "shortest_mean_longest_bond_Å": [2.057, 2.234, 2.449], "least_and_most_Bader_charge": [2.69, 2.69]}}, "the_same_at_the_top_of_the_step": {"Zr": {"ions_by_number_of_neighbours": {"7": 6}, "shortest_mean_longest_bond_Å": [2.004, 2.174, 2.421], "least_and_most_Bader_charge": [2.69, 2.7]}, "O": {"least_and_most_Bader_charge": [-1.36, -1.32]}}}, "step": {"wall's_area_in_the_cell_Å2": 26.9, "images'_energies_meV": [0, 12, 37, 45, 34, 34, 45, 22, 0], "share_of_the_step's_dipole_by_formal_charges": [0.0, 0.1, 0.2, 0.31, 0.45, 0.56, 0.72, 0.86, 1.0], "furthest_move": "O, by 0.64 Å", "order": "The cell's 4 moving rows go one after another.", "field_that_would_tilt_every_image_below_the_start_to_first_order_MV_per_cm": 1.9}}, "in_r²SCAN": {"lattice_Å": {"a": 5.286, "b": 4.996, "c": 5.123}, "tensile_stress_GPa": {"a": -1.6, "b": -5.1, "c": 0.0}, "change_of_polarisation_as_the_wall_passes_by_Berry_phases_µC_per_cm2": 109.1}, "in_PBEsol": {"lattice_Å": {"a": 5.256, "b": 4.974, "c": 5.097}, "tensile_stress_GPa": {"a": -1.7, "b": -4.9, "c": 0.0}, "change_of_polarisation_as_the_wall_passes_by_Berry_phases_µC_per_cm2": 114.6}, "band_edges": {"about": "On the k-mesh, with the potentials lined up in the middles of the domains.", "r²SCAN+rVV10": {"gap_of_a_single_domain_eV": 4.375, "gap_of_the_cell_with_walls_eV": 4.319, "shifts_of_its_valence_and_conduction_edges_eV": [0.08, 0.02]}, "HSE06": {"gap_of_a_single_domain_eV": 5.496, "gap_of_the_cell_with_walls_eV": 5.428, "shifts_of_its_valence_and_conduction_edges_eV": [0.09, 0.02]}}, "structure_in_r²SCAN+rVV10": {"about": "The atoms within 5.5 Å of the plane where the domains were joined, in Å.", "cell": [[5.109, 0.0, 0.0], [0.0, 5.271, 0.0], [-0.086, 0.0, 55.054]], "atoms": ["O 1.376 1.120 -5.078", "O 3.931 1.515 -5.078", "O 1.296 3.710 -4.926", "O 3.850 4.196 -4.926", "Zr -0.018 2.616 -3.753", "Zr 2.537 0.019 -3.753", "O 1.273 1.596 -2.492", "O 3.827 1.040 -2.492", "O 1.274 4.270 -2.491", "O 3.829 3.638 -2.491", "Zr 0.009 0.019 -1.229", "Zr 2.564 2.616 -1.229", "O 1.171 1.121 0.095", "O 3.725 1.514 0.095", "O 1.250 3.711 -0.056", "O 3.804 4.196 -0.056", "Zr -0.087 2.748 1.214", "Zr 2.467 -0.112 1.214", "O 0.771 1.877 2.824", "O 3.326 0.758 2.824", "O 0.712 4.529 2.229", "O 3.267 3.378 2.229", "Zr -0.019 0.152 3.870", "Zr 2.536 2.484 3.870", "O 1.245 1.217 5.221", "O 3.800 1.418 5.221", "O 1.244 3.844 4.845", "O 3.799 4.062 4.845"]}, "run_times": ["r²SCAN+rVV10 relaxation of the unit cell in our DFT code, with starts or steps proposed by the learned potential PET-MAD, and its Berry phases, 2 runs (12 atoms): 42 to 51 s each on 8 vCPUs (AMD EPYC).", "r²SCAN+rVV10 relaxations and elastic bands of a clean wall in our DFT code, with starts or steps proposed by the learned potential PET-MAD and a rough term for long-range fields (132 atoms): 8,368 s on 16 vCPUs (Intel Xeon).", "r²SCAN+rVV10 single points in our DFT code, with a search for lower electronic states (132 atoms): 1,714 s on 16 vCPUs (Intel Xeon).", "LDA relaxation of the unit cell in our DFT code, with starts or steps proposed by the learned potential PET-MAD, and its Berry phases, 2 runs (12 atoms): 42 to 120 s each on 8 vCPUs (AMD EPYC, Intel Xeon).", "LDA single points in our DFT code, with a search for lower electronic states (132 atoms): 181 s on 16 vCPUs (AMD EPYC).", "HSE06 relaxation of the unit cell in our DFT code, with starts or steps proposed by the learned potential PET-MAD, 2 runs (12 atoms): 51 to 73 s each on 8 vCPUs (AMD EPYC).", "HSE06 single points in our DFT code, with a search for lower electronic states (132 atoms): 136 s on one H100.", "r²SCAN relaxation of the unit cell in our DFT code, with starts or steps proposed by the learned potential PET-MAD, and its Berry phases, 2 runs (12 atoms): 49 to 427 s each on 8 vCPUs (AMD EPYC, Intel Xeon).", "r²SCAN relaxations and elastic bands of a clean wall in our DFT code, with starts or steps proposed by the learned potential PET-MAD and a rough term for long-range fields (132 atoms): 3,731 s on 16 vCPUs (Intel Xeon).", "r²SCAN single points in our DFT code, with a search for lower electronic states (132 atoms): 970 s on 16 vCPUs (Intel Xeon).", "PBEsol relaxation of the unit cell in our DFT code, with starts or steps proposed by the learned potential PET-MAD, and its Berry phases, 2 runs (12 atoms): 51 to 59 s each on 8 vCPUs (AMD EPYC).", "PBEsol relaxations and elastic bands of a clean wall in our DFT code, with starts or steps proposed by the learned potential PET-MAD and a rough term for long-range fields (132 atoms): 4,469 s on 16 vCPUs (Intel Xeon).", "PBEsol single points in our DFT code, with a search for lower electronic states (132 atoms): 309 s on 16 vCPUs (AMD EPYC)."]}